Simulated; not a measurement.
{"formula": "KFePuSe3", "space_group": "P2_1/m", "property": "relaxed structure and formation energy", "method": {"name": "r²SCAN+rVV10", "program": "dft", "known_error": "On compounds of Pa to Cm in our tests, with or without rVV10, it missed over 50 measured formation enthalpies by 0.07 to 0.08 eV per atom and 147 volumes by 2.2% on average."}, "notes": ["A learned potential took the relaxation's first steps, and DFT finished it. No distortion of lower symmetry was looked for, except any that an order of spins or orbitals brings, so the crystal may be unstable against one.", "The values with spin–orbit coupling rest on a further run, with no atom moved and the spins started along c. All the others leave it out. With Pa to Cm we haven't tested the coupling's effect on the formation energy against measurement, and it can differ much between functionals and between programs.", "The hull is built from a list of measured and predicted phases of these elements, in the same method. Most of those were relaxed by a learned potential and then loosely by DFT, which in a few left the potential's cell as it was.", "In our tests the cohesive energies of 22 transition metals missed by 0.4 eV per atom on average, and a compound carries its elements' errors in proportion.", "In our tests the cohesive energies of Th to Cm missed by up to 1 eV per atom.", "The density takes Pu's mass number as 244.", "A label such as Se1 counts that element's sites, in the structure's order.", "Our list of phases has no other structure of this formula, so none was compared.", "A partly filled 5f shell has several states in r²SCAN, and a calculation can end in one that is up to 0.1 eV per atom above the lowest, with another gap and another ranking of the magnetic orders.", "The moments on plutonium are the spins alone, without the orbital moment, which opposes the spin and is usually as large or larger. The real moments on plutonium, and their order, may be quite different, or they may vanish. With five 5f electrons plutonium's real moment is about 1 μB at most, and with six it is zero, so a larger spin here doesn't mean a larger real moment.", "Plutonium has no stable isotope, so this crystal is radioactive.", "r²SCAN+rVV10 can choose the wrong magnetic order, or give one to a crystal that really has none.", "r²SCAN puts the magnetic metals Cr, Fe and Co too low in energy beside many of their compounds, so this crystal's energy above the hull may be too high."], "caution": "Some of these results are doubtful; see the notes after them.", "values": {"formation_energy_eV_per_atom": -1.318, "energy_above_hull_meV_per_atom": 42, "cohesive_energy_eV_per_atom": 4.26, "band_gap_eV": 0.34, "gap_is_direct": false, "least_direct_gap_eV": 0.42, "density_g_per_cm3": 5.61, "volume_Å3_per_atom": 28.43, "magnetic_order": "antiferromagnetic", "kind_of_order_is_decided_in_this_method": true, "net_moment_μB_per_formula_unit": 0.0, "formation_energy_with_spin_orbit_eV_per_atom": -1.308, "band_gap_with_spin_orbit_eV": 0.32, "dimensions_of_bonding": 3, "is_polar": false, "nearest_neighbours_Å": {"Fe–Se": 2.42, "Pu–Se": 2.88, "K–Se": 3.28}, "neighbours": {"K": "7 Se at 3.28 to 3.44 Å", "Fe": "4 Se (1 at 2.42, 1 at 2.44 and 2 at 2.56 Å) and 2 Fe at 2.67 Å [FeSe₄ tetrahedron, angles 106 to 115°]", "Pu": "6 Se at 2.88 to 2.96 Å [PuSe₆ octahedron, angles 86 to 95°]", "Se1": "1 Fe at 2.42 Å, 2 Pu at 2.91 Å and 3 K (2 at 3.37 and 1 at 3.40 Å)", "Se2": "3 Pu (2 at 2.88 and 1 at 2.90 Å) and 2 K at 3.28 Å", "Se3": "3 Fe (1 at 2.44 and 2 at 2.56 Å), 1 Pu at 2.96 Å and 2 K at 3.44 Å"}, "shortest_distances_of_other_pairs_Å": {"Fe–Pu": 3.6, "K–Fe": 3.85}, "lowest_mixture_of_other_formulas": [{"formula": "KFe2Se3", "space_group": "Cmcm", "share_of_atoms": 0.4, "formation_energy_eV_per_atom": -0.758, "structure_is_from": "the Materials Project"}, {"formula": "KPuSe2", "space_group": "R-3m", "share_of_atoms": 0.4, "formation_energy_eV_per_atom": -1.837, "structure_is_from": "Alexandria"}, {"formula": "Pu2Se3", "space_group": "Pnma", "share_of_atoms": 0.167, "formation_energy_eV_per_atom": -1.929, "structure_is_from": "the Materials Project"}, {"formula": "Fe", "share_of_atoms": 0.033}], "energy_above_that_mixture_meV_per_atom": 42}, "structure": {"cell": {"a": 9.177, "b": 4.098, "c": 9.41, "beta": 105.42}, "sites": [["K", "2e", 0.1909, 0.25, 0.2216], ["Fe", "2e", 0.0684, 0.25, 0.5825], ["Pu", "2e", 0.6657, 0.25, 0.1584], ["Se", "2e", 0.1111, 0.25, 0.8476], ["Se", "2e", 0.5537, 0.25, 0.8402], ["Se", "2e", 0.794, 0.25, 0.4818]], "relaxed_in": "r²SCAN+rVV10", "before_relaxation": {"source": "a calculated one from the Alexandria database", "space_group": "P2_1/m", "cell": {"a": 9.188, "b": 4.107, "c": 9.588, "beta": 107.95}, "sites": [["K", "2e", 0.1998, 0.25, 0.2302], ["Fe", "2e", 0.0764, 0.25, 0.5846], ["Pu", "2e", 0.6742, 0.25, 0.1586], ["Se", "2e", 0.1116, 0.25, 0.8483], ["Se", "2e", 0.5436, 0.25, 0.8446], ["Se", "2e", 0.7936, 0.25, 0.475]]}}, "notes_on_the_results": {"notes": ["Through its 4 Se, Fe shares edges with 2 Fe and 2 Pu, and corners with 2 Fe (Fe–Se–Fe 106°) and 1 Pu. Through its 6 Se, Pu shares edges with 2 Fe and 4 Pu, and a corner with 1 Fe. That count leaves out K.", "The formation energy is relative to bcc K, ferromagnetic bcc Fe, distorted δ-Pu (not its usual form, antiferromagnetic in r²SCAN+rVV10, unlike the real metal) and trigonal Se.", "Its gap is called direct or indirect in the zone of the magnetic cell, which is twice as large as the crystal's primitive cell and folds its bands. r²SCAN puts the filled 5f levels of plutonium too high and the empty ones too low, so the real gap may be much wider than r²SCAN's.", "Spin–orbit coupling changes the gap by at most a third, and on average narrows the direct gaps by under a third of the least one, so the bands are taken not to be inverted by it. Its band edges weren't searched for again with spin–orbit coupling, so its gap with that may be too wide."]}, "run_times": {"relaxation_and_ground_state": ["The learned potential PET-OMat, first guess at the structure, which DFT may not use (12 atoms): 13 s on 4 vCPUs (AMD EPYC).", "r²SCAN+rVV10 single point (12 atoms, 32 k-points, spin-polarised): 9.9 min on 4 vCPUs (Intel Xeon).", "r²SCAN+rVV10 single point, 30 runs (spin-polarised): from 43 s (12 atoms, 160 k-points, light settings) to 9.1 min (24 atoms, 75 k-points, light settings) on 16 vCPUs, summing to 1.8 h.", "r²SCAN+rVV10 single point, 2 runs (24 atoms, 80 k-points, spin-polarised, light settings): 10 to 14 min each on 32 vCPUs (Intel Xeon).", "r²SCAN+rVV10 relaxation, 4 runs (spin-polarised): from 9.0 min (12 atoms, 120 k-points, 8 steps) to 18 min (24 atoms, 36 k-points, 7 steps) on 16 vCPUs (Intel Xeon), summing to 52 min.", "r²SCAN+rVV10 single point, with its SCF unconverged (24 atoms, 80 k-points, spin-polarised, light settings): 8.7 min on 16 vCPUs (Intel Xeon).", "r²SCAN+rVV10 single point with band energies, 3 runs (24 atoms, spin-polarised): from 2.2 min (18 k-points, bands at 13 k-points) to 15 min (64 k-points, bands at 32 k-points) on 16 vCPUs (Intel Xeon), summing to 26 min.", "r²SCAN+rVV10+SOC single point with band energies (24 atoms, 18 k-points, bands at 13 k-points): 25 min on 16 vCPUs (Intel Xeon).", "Together these used 72 vCPU-hours."]}}